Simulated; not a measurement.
{"formula": "La3Ag2In", "space_group": "P4/mmm", "property": "orbital make-up of the electronic states", "method": {"name": "r²SCAN, with Löwdin's projections of the states", "program": "our DFT code", "known_error": "In our tests on 61 crystals, our DFT code and VASP agreed within 0.05 eV on a centre and 1 point on a share nine times in ten, but another choice of orbitals often changes a share by 10 to 60% of itself, and typically moves a centre by 0.1 eV, or by 0.3 for an early metal's d and 0.7 for a metal's p."}, "notes": ["Our DFT code projects the states on free atoms' orbitals, made orthogonal by Löwdin's method, and our own script averages over energy, so counts and shares are approximate.", "A shell's centre is the mean energy of the middle 80% of its filled states, over all its element's atoms, and its marks are the means around their 10% and 90% points. Its count includes its share of the bonds, so a formally empty shell has one too.", "Energies are from the Fermi level, and states are counted down to −12 eV, or −17 for La 5d, In 5s and In 5p. A shell may have gaps between its marks, so its centre is a mean and needn't be a level. Weight in a distant band can pull a mark far out, and the centre too.", "Densities of states are of both spins, and are converged to about 5%, except beside narrow peaks and in dips. Those at the Fermi level are averaged over about 0.1 eV, so beside a steep edge they take in its tail.", "The rest of the states lies in shells that aren't named, such as most elements' outer s, or in no orbital, as between the atoms. Most metals' empty p shells aren't projected on, so their neighbours' counts and shares take in part of that weight.", "The d shell of La is wide enough to take in part of the neighbours' states, so its weight in the filled states and at the Fermi level can be too high.", "The f shell of La is empty in the free atom, so its count is mixed in from other states, and its weight in the filled states and at the Fermi level depends much on the projection.", "These states are calculated without spin–orbit coupling, which would split In 5p."], "structure": {"cell": {"a": 3.828, "c": 11.806}, "sites": [["La", "1a", 0, 0, 0], ["La", "2g", 0, 0, 0.3235], ["Ag", "2h", 0.5, 0.5, 0.1596], ["In", "1d", 0.5, 0.5, 0.5]], "relaxed_in": "r²SCAN", "starting_structure": "a calculated one from the Alexandria database"}, "values": {"filled_shells": {"La 5d": {"electrons_per_atom": 2.2, "centre_eV": -1.76, "lower_mark_eV": -5.0, "upper_mark_eV": -0.2}, "La 4f": {"electrons_per_atom": 0.1, "centre_eV": -1.32, "lower_mark_eV": -4.9, "upper_mark_eV": -0.1}, "Ag 4d": {"electrons_per_atom": 9.7, "centre_eV": -5.1, "lower_mark_eV": -5.3, "upper_mark_eV": -4.8}, "In 5s": {"electrons_per_atom": 1.2, "centre_eV": -5.35, "lower_mark_eV": -6.3, "upper_mark_eV": -3.5}, "In 5p": {"electrons_per_atom": 2.0, "centre_eV": -1.46, "lower_mark_eV": -3.7, "upper_mark_eV": -0.4}}, "states_at_the_fermi_level_per_eV_per_atom": 0.9, "mean_states_per_eV_per_atom_in_ranges_from_the_fermi_level": {"−1.5 to 0 eV": 0.71, "−0.3 to 0 eV": 0.76, "0 to 0.3 eV": 1.18, "0 to 1.5 eV": 1.41}, "shares_at_the_fermi_level_percent": {"La 5d": 72, "La 4f": 6, "In 5p": 6, "Ag 4d": 3, "In 5s": 1, "the rest": 12}, "states_at_the_fermi_level_per_eV_per_atom_of_its_element": {"La 5d": 1.29, "La 4f": 0.11, "Ag 4d": 0.081, "In 5s": 0.044, "In 5p": 0.33}}, "ground_state": {"method": "r²SCAN", "program": "our DFT code", "energy_above_hull_meV_per_atom": 17, "magnetic_order": "none"}, "notes_on_the_results": {"notes": ["Within 1.5 eV of the Fermi level the density of states, per eV and atom and averaged over about 0.1 eV, is highest (3.80) at the upper end of that range. Within 1.5 eV of the Fermi level it is lowest (0.41) at the lower end of that range."]}, "run_times": {"this_property": ["Our DFT code, r²SCAN single point with density of states (6 atoms, 243 k-points, 1,734-point k-mesh for the density of states): 39 s on 4 vCPUs (AMD EPYC)."]}}